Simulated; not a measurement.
{"series": "On surfaces of ZnF₂, SiHCl(CH₃)₂ hands one Cl to a metal atom, and leaves with one of the surface's halogen atoms", "what_changes": "the face or the site", "about": "These values are gathered from the members' own records, and the series may have further members that aren't given here. A pair of members is compared in the methods that have both. The methods disagree on it if two put it in opposite orders, each by more than any stated margin, and it's otherwise too close to tell if one is within that margin. Signs are counted likewise. A percentage is null where the mean size is within the margin. Agreement between methods doesn't show that they're right.", "quantities": [{"quantity": "the barrier from the lowest earlier minimum on the surface to the saddle, in eV", "methods_and_checks": ["A model of a step in thermal atomic layer etching. Materials and reagents are varied systematically, so this pair needn't be a known or workable etch. A star marks what is bound to the surface. Each gas is the one written molecule, though some would condense or form dimers, as those of Al and Ga do strongly. Plane-wave PAW DFT on slabs in the DFT code, with no zero-point terms. A learned potential proposed the structures, r²SCAN+rVV10 converged them, and any other method is a single point on those. This sort missed our check against the temperatures at which chlorosilanes begin to exchange Cl for F on fluoride powders, which tests only an order. Over 14 cases, the path's highest point over the free reagent in r²SCAN+rVV10 put 16 of 22 like pairs (73%) in the measured order, where the mark was 75% and chance gives 50%. No other reagent or sort of surface was tested. Si(CH₃)₄, which doesn't react, lay above SiCl₄ on 5 of the 5 fluorides that have both values, where the mark was 5 of 6. No single step's measured barrier was found. RPBE has no dispersion term, so can put a state that dispersion binds, as it does a large adsorbed molecule, far too high. The methods' agreement is therefore also counted without it. A search with twice the effort and another seed led DFT to a highest saddle or a product over 0.1 eV lower in 8 of 28 repeated cases (by up to 1.19 eV), and to another sort of outcome in 3. On bare oxides alone, it found a lower one in 4 of 7. "], "members": [{"member": "ZnF₂(110)", "note": "F* + SiHCl(CH₃)₂ → Cl* + SiHF(CH₃)₂. Si goes to a bridging F that isn't bonded to that Zn atom.", "r²SCAN+rVV10": 0.9, "HSE06-D3(BJ)": 0.87, "rev-vdW-DF2": 0.87, "RPBE": 0.84, "ωB97M-V": 0.83}, {"member": "ZnF₂(110) with one added ZnF₂ unit", "note": "F* + SiHCl(CH₃)₂ → Cl* + SiHF(CH₃)₂. Si goes to a bridging F of the same Zn atom. In r²SCAN+rVV10 this path's own products lie 0.4 eV above the saddle. Its own record lists a doubt.", "r²SCAN+rVV10": 0.32, "HSE06-D3(BJ)": 0.35, "rev-vdW-DF2": 0.38, "RPBE": 0.78, "ωB97M-V": 0.32}], "agreement": {"margin": 0.03, "all methods but RPBE": {"on_each_member's_sign": {"agree": 2, "disagree": 0}, "on_each_pair's_order": {"agree": 1, "disagree": 0}}, "all methods": {"on_each_member's_sign": {"agree": 2, "disagree": 0}, "on_each_pair's_order": {"agree": 1, "disagree": 0}}, "HSE06-D3(BJ) against r²SCAN+rVV10": {"on_each_member's_sign": {"agree": 2, "disagree": 0}, "on_each_pair's_order": {"agree": 1, "disagree": 0}, "mean_difference": 0.0, "mean_absolute_difference_as_percent_of_the_mean_size": 4.9, "mean_absolute_difference_in_changes_between_members_as_percent_of_their_mean_size": 10.3}, "rev-vdW-DF2 against r²SCAN+rVV10": {"on_each_member's_sign": {"agree": 2, "disagree": 0}, "on_each_pair's_order": {"agree": 1, "disagree": 0}, "mean_difference": 0.015, "mean_absolute_difference_as_percent_of_the_mean_size": 7.4, "mean_absolute_difference_in_changes_between_members_as_percent_of_their_mean_size": 15.5}, "ωB97M-V against r²SCAN+rVV10": {"on_each_member's_sign": {"agree": 2, "disagree": 0}, "on_each_pair's_order": {"agree": 1, "disagree": 0}, "mean_difference": -0.035, "mean_absolute_difference_as_percent_of_the_mean_size": 5.7, "mean_absolute_difference_in_changes_between_members_as_percent_of_their_mean_size": 12.1}, "RPBE against r²SCAN+rVV10": {"on_each_member's_sign": {"agree": 2, "disagree": 0}, "on_each_pair's_order": {"agree": 1, "disagree": 0}, "mean_difference": 0.2, "mean_absolute_difference_as_percent_of_the_mean_size": 42.6, "mean_absolute_difference_in_changes_between_members_as_percent_of_their_mean_size": 89.7}}}, {"quantity": "the saddle's energy from the gas, in eV", "methods_and_checks": ["A model of a step in thermal atomic layer etching. Materials and reagents are varied systematically, so this pair needn't be a known or workable etch. A star marks what is bound to the surface. Each gas is the one written molecule, though some would condense or form dimers, as those of Al and Ga do strongly. Plane-wave PAW DFT on slabs in the DFT code, with no zero-point terms. A learned potential proposed the structures, r²SCAN+rVV10 converged them, and any other method is a single point on those. This sort missed our check against the temperatures at which chlorosilanes begin to exchange Cl for F on fluoride powders, which tests only an order. Over 14 cases, the path's highest point over the free reagent in r²SCAN+rVV10 put 16 of 22 like pairs (73%) in the measured order, where the mark was 75% and chance gives 50%. No other reagent or sort of surface was tested. Si(CH₃)₄, which doesn't react, lay above SiCl₄ on 5 of the 5 fluorides that have both values, where the mark was 5 of 6. No single step's measured barrier was found. RPBE has no dispersion term, so can put a state that dispersion binds, as it does a large adsorbed molecule, far too high. The methods' agreement is therefore also counted without it. A search with twice the effort and another seed led DFT to a highest saddle or a product over 0.1 eV lower in 8 of 28 repeated cases (by up to 1.19 eV), and to another sort of outcome in 3. On bare oxides alone, it found a lower one in 4 of 7. "], "members": [{"member": "ZnF₂(110)", "note": "F* + SiHCl(CH₃)₂ → Cl* + SiHF(CH₃)₂. Si goes to a bridging F that isn't bonded to that Zn atom.", "r²SCAN+rVV10": -0.26, "HSE06-D3(BJ)": -0.19, "rev-vdW-DF2": -0.09, "RPBE": 0.81, "ωB97M-V": -0.21}, {"member": "ZnF₂(110) with one added ZnF₂ unit", "note": "F* + SiHCl(CH₃)₂ → Cl* + SiHF(CH₃)₂. Si goes to a bridging F of the same Zn atom. In r²SCAN+rVV10 this path's own products lie 0.4 eV above the saddle. Its own record lists a doubt.", "r²SCAN+rVV10": -0.76, "HSE06-D3(BJ)": -0.71, "rev-vdW-DF2": -0.6, "RPBE": 0.34, "ωB97M-V": -0.71}], "agreement": {"margin": 0.03, "all methods but RPBE": {"on_each_member's_sign": {"agree": 2, "disagree": 0}, "on_each_pair's_order": {"agree": 1, "disagree": 0}}, "all methods": {"on_each_member's_sign": {"agree": 0, "disagree": 2}, "on_each_pair's_order": {"agree": 1, "disagree": 0}}, "HSE06-D3(BJ) against r²SCAN+rVV10": {"on_each_member's_sign": {"agree": 2, "disagree": 0}, "on_each_pair's_order": {"agree": 1, "disagree": 0}, "mean_difference": 0.06, "mean_absolute_difference_as_percent_of_the_mean_size": 11.8, "mean_absolute_difference_in_changes_between_members_as_percent_of_their_mean_size": 4.0}, "rev-vdW-DF2 against r²SCAN+rVV10": {"on_each_member's_sign": {"agree": 2, "disagree": 0}, "on_each_pair's_order": {"agree": 1, "disagree": 0}, "mean_difference": 0.165, "mean_absolute_difference_as_percent_of_the_mean_size": 32.4, "mean_absolute_difference_in_changes_between_members_as_percent_of_their_mean_size": 2.0}, "ωB97M-V against r²SCAN+rVV10": {"on_each_member's_sign": {"agree": 2, "disagree": 0}, "on_each_pair's_order": {"agree": 1, "disagree": 0}, "mean_difference": 0.05, "mean_absolute_difference_as_percent_of_the_mean_size": 9.8, "mean_absolute_difference_in_changes_between_members_as_percent_of_their_mean_size": 0.0}, "RPBE against r²SCAN+rVV10": {"on_each_member's_sign": {"agree": 0, "disagree": 2}, "on_each_pair's_order": {"agree": 1, "disagree": 0}, "mean_difference": 1.08, "mean_absolute_difference_as_percent_of_the_mean_size": 212.7, "mean_absolute_difference_in_changes_between_members_as_percent_of_their_mean_size": 6.0}}}, {"quantity": "the adsorption energy, in eV", "methods_and_checks": ["A model of a step in thermal atomic layer etching. Materials and reagents are varied systematically, so this pair needn't be a known or workable etch. A star marks what is bound to the surface. Each gas is the one written molecule, though some would condense or form dimers, as those of Al and Ga do strongly. Plane-wave PAW DFT on slabs in the DFT code, with no zero-point terms. A learned potential proposed the structures, r²SCAN+rVV10 converged them, and any other method is a single point on those. This sort missed our check against the temperatures at which chlorosilanes begin to exchange Cl for F on fluoride powders, which tests only an order. Over 14 cases, the path's highest point over the free reagent in r²SCAN+rVV10 put 16 of 22 like pairs (73%) in the measured order, where the mark was 75% and chance gives 50%. No other reagent or sort of surface was tested. Si(CH₃)₄, which doesn't react, lay above SiCl₄ on 5 of the 5 fluorides that have both values, where the mark was 5 of 6. No single step's measured barrier was found. RPBE has no dispersion term, so can put a state that dispersion binds, as it does a large adsorbed molecule, far too high. The methods' agreement is therefore also counted without it. A search with twice the effort and another seed led DFT to a highest saddle or a product over 0.1 eV lower in 8 of 28 repeated cases (by up to 1.19 eV), and to another sort of outcome in 3. On bare oxides alone, it found a lower one in 4 of 7. "], "members": [{"member": "ZnF₂(110)", "note": "F* + SiHCl(CH₃)₂ → Cl* + SiHF(CH₃)₂.", "r²SCAN+rVV10": -1.16, "HSE06-D3(BJ)": -1.06, "rev-vdW-DF2": -0.95, "RPBE": -0.03, "ωB97M-V": -1.04}, {"member": "ZnF₂(110) with one added ZnF₂ unit", "note": "F* + SiHCl(CH₃)₂ → Cl* + SiHF(CH₃)₂. Its own record lists a doubt.", "r²SCAN+rVV10": -1.08, "HSE06-D3(BJ)": -1.06, "rev-vdW-DF2": -0.98, "RPBE": -0.45, "ωB97M-V": -1.03}], "agreement": {"margin": 0.03, "all methods but RPBE": {"on_each_member's_sign": {"agree": 2, "disagree": 0}, "on_each_pair's_order": {"agree": 0, "disagree": 0, "too_close_to_tell": 1}}, "all methods": {"on_each_member's_sign": {"agree": 1, "disagree": 0, "too_close_to_tell": 1}, "on_each_pair's_order": {"agree": 0, "disagree": 1}}, "HSE06-D3(BJ) against r²SCAN+rVV10": {"on_each_member's_sign": {"agree": 2, "disagree": 0}, "on_each_pair's_order": {"agree": 0, "disagree": 0, "too_close_to_tell": 1}, "mean_difference": 0.06, "mean_absolute_difference_as_percent_of_the_mean_size": 5.4, "mean_absolute_difference_in_changes_between_members_as_percent_of_their_mean_size": 100.0}, "rev-vdW-DF2 against r²SCAN+rVV10": {"on_each_member's_sign": {"agree": 2, "disagree": 0}, "on_each_pair's_order": {"agree": 0, "disagree": 0, "too_close_to_tell": 1}, "mean_difference": 0.155, "mean_absolute_difference_as_percent_of_the_mean_size": 13.8, "mean_absolute_difference_in_changes_between_members_as_percent_of_their_mean_size": 137.5}, "ωB97M-V against r²SCAN+rVV10": {"on_each_member's_sign": {"agree": 2, "disagree": 0}, "on_each_pair's_order": {"agree": 0, "disagree": 0, "too_close_to_tell": 1}, "mean_difference": 0.085, "mean_absolute_difference_as_percent_of_the_mean_size": 7.6, "mean_absolute_difference_in_changes_between_members_as_percent_of_their_mean_size": 87.5}, "RPBE against r²SCAN+rVV10": {"on_each_member's_sign": {"agree": 1, "disagree": 0, "too_close_to_tell": 1}, "on_each_pair's_order": {"agree": 0, "disagree": 1}, "mean_difference": 0.88, "mean_absolute_difference_as_percent_of_the_mean_size": 78.6, "mean_absolute_difference_in_changes_between_members_as_percent_of_their_mean_size": 625.0}}}, {"quantity": "the reaction energy, in eV", "methods_and_checks": ["A model of a step in thermal atomic layer etching. Materials and reagents are varied systematically, so this pair needn't be a known or workable etch. A star marks what is bound to the surface. Each gas is the one written molecule, though some would condense or form dimers, as those of Al and Ga do strongly. Plane-wave PAW DFT on slabs in the DFT code, with no zero-point terms. A learned potential proposed the structures, r²SCAN+rVV10 converged them, and any other method is a single point on those. This sort missed our check against the temperatures at which chlorosilanes begin to exchange Cl for F on fluoride powders, which tests only an order. Over 14 cases, the path's highest point over the free reagent in r²SCAN+rVV10 put 16 of 22 like pairs (73%) in the measured order, where the mark was 75% and chance gives 50%. No other reagent or sort of surface was tested. Si(CH₃)₄, which doesn't react, lay above SiCl₄ on 5 of the 5 fluorides that have both values, where the mark was 5 of 6. No single step's measured barrier was found. RPBE has no dispersion term, so can put a state that dispersion binds, as it does a large adsorbed molecule, far too high. The methods' agreement is therefore also counted without it. A search with twice the effort and another seed led DFT to a highest saddle or a product over 0.1 eV lower in 8 of 28 repeated cases (by up to 1.19 eV), and to another sort of outcome in 3. On bare oxides alone, it found a lower one in 4 of 7. "], "members": [{"member": "ZnF₂(110)", "note": "F* + SiHCl(CH₃)₂ → Cl* + SiHF(CH₃)₂. The surface after is in the lowest form that was found with the ligand on that atom, and not the path's own.", "r²SCAN+rVV10": -0.65, "rev-vdW-DF2": -0.65, "RPBE": -0.42, "HSE06-D3(BJ)": -0.6, "ωB97M-V": -0.67}, {"member": "ZnF₂(110) with one added ZnF₂ unit", "note": "F* + SiHCl(CH₃)₂ → Cl* + SiHF(CH₃)₂. The surface after is in the lowest form that was found with the ligand on that atom, and not the path's own. r²SCAN+rVV10 chose that product, and in RPBE the path's own is lower. Its own record lists a doubt.", "r²SCAN+rVV10": -0.8, "rev-vdW-DF2": -0.79, "RPBE": -0.66, "HSE06-D3(BJ)": -0.83, "ωB97M-V": -0.8}], "agreement": {"margin": 0.03, "all methods but RPBE": {"on_each_member's_sign": {"agree": 2, "disagree": 0}, "on_each_pair's_order": {"agree": 1, "disagree": 0}}, "all methods": {"on_each_member's_sign": {"agree": 2, "disagree": 0}, "on_each_pair's_order": {"agree": 1, "disagree": 0}}, "rev-vdW-DF2 against r²SCAN+rVV10": {"on_each_member's_sign": {"agree": 2, "disagree": 0}, "on_each_pair's_order": {"agree": 1, "disagree": 0}, "mean_difference": 0.005, "mean_absolute_difference_as_percent_of_the_mean_size": 0.7, "mean_absolute_difference_in_changes_between_members_as_percent_of_their_mean_size": 6.7}, "HSE06-D3(BJ) against r²SCAN+rVV10": {"on_each_member's_sign": {"agree": 2, "disagree": 0}, "on_each_pair's_order": {"agree": 1, "disagree": 0}, "mean_difference": 0.01, "mean_absolute_difference_as_percent_of_the_mean_size": 5.5, "mean_absolute_difference_in_changes_between_members_as_percent_of_their_mean_size": 53.3}, "ωB97M-V against r²SCAN+rVV10": {"on_each_member's_sign": {"agree": 2, "disagree": 0}, "on_each_pair's_order": {"agree": 1, "disagree": 0}, "mean_difference": -0.01, "mean_absolute_difference_as_percent_of_the_mean_size": 1.4, "mean_absolute_difference_in_changes_between_members_as_percent_of_their_mean_size": 13.3}, "RPBE against r²SCAN+rVV10": {"on_each_member's_sign": {"agree": 2, "disagree": 0}, "on_each_pair's_order": {"agree": 1, "disagree": 0}, "mean_difference": 0.185, "mean_absolute_difference_as_percent_of_the_mean_size": 25.5, "mean_absolute_difference_in_changes_between_members_as_percent_of_their_mean_size": 60.0}}}]}